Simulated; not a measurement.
{"formula": "Ca3Si2O6(OH)2·2H2O", "space_group": "Cc", "property": "Pockels effect", "method": {"name": "r²SCAN perturbation theory for χ⁽²⁾, the Raman tensors, the Born charges and the vibrations at Γ, in a clamped cell at 0 K and at low optical frequency", "program": "The DFT code, with our own scripts for combining those by Veithen, Gonze and Ghosez's formula", "known_error": "The error of these figures isn't known, since our tests against measurement counted no such run."}, "notes": ["The groups that contain hydrogen are held in one orientation here. In a real crystal such groups often turn or are disordered, which can average their share of the effect away.", "A direction in square brackets is a lattice vector's.", "The remaining notes are on the crystal's structure and ground state.", "The gap in r²SCAN is typically 20 to 30% too narrow, by our tests."], "caution": "Some of these results are doubtful; see the notes after them.", "structure": {"cell": {"a": 16.212, "b": 5.627, "c": 11.612, "beta": 126.37}, "sites": [["Ca", "4a", 0, 0.2004, 0], ["Ca", "4a", 0.1187, 0.2195, 0.8212], ["Ca", "4a", 0.1836, 0.2878, 0.5786], ["H", "4a", 0.2979, 0.3002, 0.1577], ["H", "4a", 0.3233, 0.1554, 0.5223], ["H", "4a", 0.3267, 0.3665, 0.054], ["H", "4a", 0.3496, 0.0225, 0.7887], ["H", "4a", 0.4063, 0.262, 0.9522], ["H", "4a", 0.4375, 0.112, 0.0852], ["Si", "4a", 0.2222, 0.2314, 0.2888], ["Si", "4a", 0.4738, 0.1974, 0.7893], ["O", "4a", 0.0345, 0.0597, 0.3691], ["O", "4a", 0.0439, 0.4772, 0.8938], ["O", "4a", 0.1499, 0.0151, 0.1834], ["O", "4a", 0.1623, 0.4801, 0.2268], ["O", "4a", 0.2459, 0.1555, 0.4454], ["O", "4a", 0.2678, 0.3591, 0.0575], ["O", "4a", 0.3308, 0.2315, 0.3107], ["O", "4a", 0.3644, 0.1945, 0.7764], ["O", "4a", 0.4368, 0.2813, 0.0546], ["O", "4a", 0.4414, 0.159, 0.6293]], "relaxed_in": "r²SCAN", "starting_structure": "a calculated one from the Materials Project"}, "values": {"largest_r_pm_per_V": null, "largest_n3r_pm_per_V": null, "largest_n3r_over_the_permittivity_along_the_field_pm_per_V": null}, "ground_state": {"method": "r²SCAN", "program": "dft", "energy_above_hull_meV_per_atom": 0, "magnetic_order": "none"}, "notes_on_the_results": {"notes": ["This run failed a check, so its figures are only in these notes, as calculated, and aren't given as values. Most of the result comes from the ions, and a proton lies in a short hydrogen bond. Harmonic vibrations describe such a bond poorly, since they leave out the proton's zero-point motion and tunnelling.", "The electrons' response keeps r²SCAN's own gap, which is about 5.5 eV on its k-mesh, though a mesh can miss the band edges. The cell is clamped, as above its acoustic resonances, so the part that a piezoelectric strain adds is left out.", "r in pm/V, with its electrons' and its ions' parts in brackets, and x along a, y along b and z normal to both: r₁₃ = −1.05 (−0.04, −1.01), r₃₃ = −1.05 (−0.06, −0.99), r₂₁ = +1.04 (+0.10, +0.93), r₁₁ = −0.98 (−0.20, −0.78), r₃₁ = −0.86 (−0.06, −0.80), r₅₁ = −0.76 (−0.04, −0.72), and the other independent entries are smaller.", "The largest coefficient for any polarisation of the light and direction of the field is 2.21 pm/V, for light polarised along [101] and a field at θ = 50° from z and φ = 0° from x. The clamped permittivity along that field is 8.49.", "Of that coefficient, taken as positive, the electrons give +0.20 pm/V and the ions +2.01. The ions' largest part comes from the vibration at 126 cm⁻¹ (+0.52 pm/V, with its kinetic energy 58% on Ca and 37% on O).", "The electrons' refractive index n at low frequency is 1.635 for light polarised at θ = 66° from z and φ = 0° from x; 1.639 along b; 1.652 at θ = 24° from z and φ = 180° from x (x lies along a, and z is normal to a and b). A field E changes the refractive index n by −n³rE/2.", "The product n³r reaches 9.69 pm/V, for about the same light and field as r.", "The ratio of n³r to the clamped permittivity along the field reaches 1.15 pm/V, for light polarised along [101] and a field at θ = 59° from z and φ = 0° from x. There n is 1.637, the clamped permittivity is 8.28, and r is 2.18 pm/V, of which the electrons give +0.20 pm/V and the ions +1.97. The ions' largest part comes from the vibration at 126 cm⁻¹ (+0.49 pm/V, with its kinetic energy 58% on Ca and 37% on O).", "A proton lies in a short hydrogen bond, which harmonic vibrations describe poorly, so the ions' part is rough."]}, "run_times": {"this_property": ["r²SCAN DFPT Raman tensors and χ⁽²⁾ with their ground state (42 atoms, 18 k-points, 32-point k-mesh for the density and further k-points of its own for the field's response): 3.0 min on 16 vCPUs (Intel Xeon).", "r²SCAN DFPT Γ-point phonons, permittivity and Born charges with their ground state (42 atoms, 24 k-points, further k-points of its own for the field's response): 3.4 min on 16 vCPUs (Intel Xeon).", "Together these used 1.7 vCPU-hours."]}}